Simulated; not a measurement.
{"title": "Co-reactant's ligand exchange, on α-cristobalite SiO₂(101) with 4.9 single silanols per nm²: first Sb(OEt)₃ binds at O–H and loses OEt as EtOH; and in this step H₂O replaces the grafted group's OEt with OH, releasing EtOH", "sort": "co-reactant's ligand exchange", "process": "Steps of this sort occur in a co-reactant's half-cycle of atomic layer deposition. These molecules and this surface are one of many combinations that were calculated for comparison, and need not be a working process.", "equation": "O–Sb(OEt)₂* + H₂O → O–Sb(OH)(OEt)* + EtOH", "notation": "A star marks what is bound to the surface. The atoms before a grafted atom count the surface's hydrogens that its ligands have taken, and it may be bonded to more. OEt is ethoxo.", "surface": "α-cristobalite SiO₂(101) with 4.9 single silanols per nm², carrying the product of O–H* + Sb(OEt)₃ → O–Sb(OEt)₂* + EtOH. Its Sb atom is bonded to one O of the face's own", "molecules": ["Sb(OEt)₃, triethoxoantimony", "H₂O, water", "EtOH, ethanol"], "series": [{"series": "on α-cristobalite SiO₂(101) with 4.9 single silanols per nm²: first M(OEt)₃ binds at O–H and loses OEt as EtOH; and in this step H₂O replaces the grafted group's OEt with OH, releasing EtOH", "what_changes": "the central atom M", "here": "Sb"}, {"series": "on α-cristobalite SiO₂(101) with 4.9 single silanols per nm²: first SbL₃ binds at O–H and loses L as HL; and in this step H₂O replaces the grafted group's L with OH, releasing HL", "what_changes": "the ligand L", "here": "OEt"}, {"series": "on α-cristobalite SiO₂(101) with 4.9 single silanols per nm²: first Sb(OEt)₃ binds at O–H and loses OEt as EtOH; and in this step HY replaces the grafted group's OEt with Y, releasing EtOH", "what_changes": "the molecule HY", "here": "H₂O"}, {"series": "on α-cristobalite SiO₂(101) with 4.9 single silanols per nm²: first Sb(OEt)₃ binds at O–H and loses OEt as EtOH; and in this step H₂O replaces the grafted group's OEt with OH, releasing EtOH, with or without a helper, whose own adsorption counts in energies from the gas", "what_changes": "the helping molecule", "here": "none"}], "method": {"slab": "The slab was cut from the bulk crystal, with two sheets of tetrahedra. Its lowest layers are held at the bulk's places, and their cut bonds are capped with H. Its top was annealed with the learned potential PET-MAD-S 1.6, and r²SCAN+rVV10 then chose among several forms. The cell has r²SCAN+rVV10's own lattice constants. For this record DFT relaxed all but the 40 held atoms of the slab's 128 (Si₃₂SbC₄H₂₅O₆₆), in a periodic cell of 12.86 by 12.86 Å at 99° (1.63 nm²) that is 25 Å high.", "dft": "Plane-wave PAW DFT in our DFT code, with a cutoff of 540 eV (around which the plane waves fade out), the Γ point alone, Gaussian smearing of 0.01 eV and a dipole correction. Each gas is one molecule in a box, at the same cutoff. Structures were converged on r²SCAN+rVV10's own forces, to 0.03 eV/Å unless a doubt says otherwise, by our optimiser, in which a learned potential only chooses the next point. Each energy is then a single point with a search for lower electronic states, magnetic ones included. The values in HSE06-D3(BJ), rev-vdW-DF2, RPBE and ωB97M-V are such single points on r²SCAN+rVV10's structures, and not those methods' own minima or saddles. RPBE has no dispersion term, so can put a state that dispersion binds, as it does a large adsorbed molecule, far too high.", "search": "Paths were searched with the potential PET-MAD (PET-MAD-S 1.6, learned from r²SCAN without spin), with D3(BJ) added. From 5 choices of reacting atoms it relaxed 207 poses with the bonds half made, tried to climb from 33 of them to saddles, and drove the bonds from 20 other starts, and found 49 paths, repeats included. The choices were of these sorts: at the grafted Sb, with the molecule's hydrogen going straight to the OEt; at the grafted Sb, with the molecule's proton passed on by an OH bonded to one Si. A second learned potential made 158 further searches for saddles and relaxed 200 poses of the adsorbed gas. The path that is given began as the second potential's proposal. 8 of the lowest paths were then tried in DFT. The record gives one that runs downhill from the gas if there is one, and otherwise the lowest, preferring those without side reactions. Each saddle has a negative curvature in DFT, and was followed down on both sides. A lower path, or another reaction altogether, may exist. Any barrier between the gas and the path's start wasn't searched for in DFT.", "clusters": "A value “on a cluster” is the slab's in ωB97M-V, plus the named method's less ωB97M-V's on C2H9O4Sb, which is cut from each structure around the reacting atoms, with H on its 2 cut bonds. A gas is its own cluster. Those runs are our DFT code's, all-electron and scalar-relativistic, with the functionals in x2c-TZVPPall with added diffuse functions, and with no counterpoise correction. CCSD(T) is on restricted Hartree–Fock orbitals, with a frozen core and frozen natural orbitals, in x2c-TZVPPall, and MP2 adds the step to x2c-QZVPPall with diffuse functions, without extrapolating. Whatever the cluster leaves out, such as most of a molecule's binding by dispersion, stays the hybrid's. As a test of the cut, the change from r²SCAN+rVV10 to ωB97M-V in the barrier differs by 0.08 eV between cluster and slab, or 9% of that value.", "zero_point_terms": "They are harmonic, from the vibrations of 14 atoms at and around the reacting bonds, with all the others held. Each is for r²SCAN+rVV10's own states, and needn't suit a method whose value is between others.", "warnings": "The optimiser's points go through the program's interface for dynamics, which can warn of a trajectory's energy whenever the search jumps to an unrelated structure. A real change of electronic state at a given structure shows against its single point, and is then listed as a doubt."}, "known_errors": ["This sort of step missed our check against measurements. Against 4 measured apparent activation energies, of silanes with silica's OH and of water with Al–CH₃, with zero-point terms added, r²SCAN+rVV10 was off by 0.27 eV on average (31% of their mean size), and too low in 2. On the same structures the error was 0.26 eV (30%) in HSE06-D3(BJ), 0.28 eV (33%) in rev-vdW-DF2, 0.48 eV (56%) in RPBE. Of 5 differences over 0.3 eV between those cases, r²SCAN+rVV10 had the right sign in 3, and was off by 0.45 eV (55%) on average. One reference was measured in supercritical CO₂, and one is our slope through two measured rates. No barrier of a metal precursor, or on a nitride, was checked. As a rough test of energies, one molecule's ligand exchanges in r²SCAN+rVV10 released this share of a whole cycle's measured heat, which includes the film's condensation: 72% for Al₂O₃.", "In 97 random steps of this kind, searched with one potential, a second search with twice the tries found a path more than 0.1 eV lower, or one with no barrier, in 16, where barriers averaged 0.9 eV. Three slower ones hadn't ended, and neither search can find a mechanism that wasn't among its routes.", "On our structures, mostly of non-metals, VASP's single points repeated 133 of r²SCAN+rVV10's barriers to 0.008 eV on average (1% of their mean size), and 159 reaction energies to 0.012 eV (1%). A finer k-mesh moved such values by under 0.01 eV on average (under 1%), and by 0.17 eV at most.", "Energies are electronic ones, extrapolated to no smearing, with no zero-point, thermal or entropy terms and no spin–orbit coupling. They hold for this slab and coverage, and the slab's size wasn't varied for this case."], "reacting_bonds": {"site_and_mechanism": "at the grafted Sb, with the molecule's hydrogen going straight to the OEt", "bonds_to_form": ["H130–O123", "Sb112–O129"], "bonds_to_break": ["O129–H130"], "bonds_free_to_break_or_stay": ["Sb112–O123"]}, "outcome": "One saddle was found on the path. The path's largest rise is from the adsorbed complex to the products apart.", "values": [{"quantity": "barrier", "definition": "The energy of the saddle less that of the adsorbed complex. The path itself starts 0.38 eV above the latter, and no barrier between those two was calculated.", "eV": {"r²SCAN+rVV10": 0.92, "CCSD(T) on a cluster": 1.03, "HSE06-D3(BJ)": 1.02, "rev-vdW-DF2": 0.87, "RPBE": 0.84, "ωB97M-V": 0.99}, "agreement": "The slab's 4 methods with dispersion span 0.15 eV, or 16% of r²SCAN+rVV10's value.", "zero_point_term_to_add_eV": {"r²SCAN+rVV10": -0.08}}, {"quantity": "saddle's energy from the gas", "definition": "The energy of the saddle less that of the reactants apart. It's negative where the saddle lies below the gas's level.", "eV": {"r²SCAN+rVV10": 0.12, "CCSD(T) on a cluster": 0.32, "HSE06-D3(BJ)": 0.25, "rev-vdW-DF2": 0.13, "RPBE": 0.51, "ωB97M-V": 0.27}, "agreement": "The slab's 4 methods with dispersion agree on the sign, and span 0.15 eV, or 125% of r²SCAN+rVV10's value. RPBE, without dispersion, has the same sign as r²SCAN+rVV10.", "zero_point_term_to_add_eV": {"r²SCAN+rVV10": 0.03}}, {"quantity": "reverse barrier", "definition": "The energy of the saddle less that of the path's end.", "eV": {"r²SCAN+rVV10": 0.04, "CCSD(T) on a cluster": 0.1, "HSE06-D3(BJ)": 0.05, "rev-vdW-DF2": 0.03, "RPBE": 0.03, "ωB97M-V": 0.11}, "agreement": "The slab's 4 methods with dispersion span 0.08 eV.", "zero_point_term_to_add_eV": {"r²SCAN+rVV10": -0.08}}, {"quantity": "largest rise", "definition": "Each method's own largest rise from one state to a later one, between the reactants and the products, among the states that it calculated. In r²SCAN+rVV10 it's from the adsorbed complex to the products apart.", "eV": {"r²SCAN+rVV10": 1.05, "CCSD(T) on a cluster": 1.03, "HSE06-D3(BJ)": 1.04, "rev-vdW-DF2": 0.99, "RPBE": 0.84, "ωB97M-V": 1.0}, "agreement": "The slab's 4 methods with dispersion span 0.06 eV, or 6% of r²SCAN+rVV10's value.", "zero_point_term_to_add_eV": {"r²SCAN+rVV10": -0.07}}, {"quantity": "adsorption energy", "definition": "The energy of the adsorbed complex less that of the reactants apart. It's negative where the gas binds, before it reacts. Only places near the reacting sites were searched.", "eV": {"r²SCAN+rVV10": -0.8, "CCSD(T) on a cluster": -0.71, "HSE06-D3(BJ)": -0.77, "rev-vdW-DF2": -0.74, "RPBE": -0.33, "ωB97M-V": -0.72}, "agreement": "The slab's 4 methods with dispersion agree on the sign, and span 0.08 eV, or 10% of r²SCAN+rVV10's value. RPBE, without dispersion, has the same sign as r²SCAN+rVV10.", "zero_point_term_to_add_eV": {"r²SCAN+rVV10": 0.11}}, {"quantity": "reaction energy", "definition": "The energy of the products apart less that of the reactants apart. It's negative where the step releases energy. The surface after was relaxed from this path's end, and may not be in its lowest form.", "eV": {"r²SCAN+rVV10": 0.25, "CCSD(T) on a cluster": 0.31, "HSE06-D3(BJ)": 0.27, "rev-vdW-DF2": 0.25, "RPBE": -0.07, "ωB97M-V": 0.28}, "agreement": "The slab's 4 methods with dispersion agree on the sign, and span 0.03 eV, or 12% of r²SCAN+rVV10's value. RPBE, without dispersion, has the opposite sign to r²SCAN+rVV10.", "zero_point_term_to_add_eV": {"r²SCAN+rVV10": 0.04}}, {"quantity": "reaction energy to the lowest product found", "definition": "The same equation's energy, to the lowest product of a separate search over sites and conformers, which a learned potential proposed and DFT relaxed. No path to that product was calculated. This case's series take this value. Its route or site, before it relaxed: at the grafted Sb, with the molecule's hydrogen going straight to the OEt. In it Sb112 is bonded to O98, O129 and O115; O129 is bonded to H131 and Sb112.", "eV": {"r²SCAN+rVV10": 0.1, "HSE06-D3(BJ)": 0.12, "rev-vdW-DF2": 0.13, "RPBE": -0.15, "ωB97M-V": 0.15}, "agreement": "The slab's 4 methods with dispersion agree on the sign, and span 0.05 eV. RPBE, without dispersion, has the opposite sign to r²SCAN+rVV10."}, {"quantity": "reaction energy before anything leaves", "definition": "The energy of the path's end less that of the reactants apart.", "eV": {"r²SCAN+rVV10": 0.07, "CCSD(T) on a cluster": 0.22, "HSE06-D3(BJ)": 0.2, "rev-vdW-DF2": 0.11, "RPBE": 0.48, "ωB97M-V": 0.16}, "agreement": "The slab's 4 methods with dispersion agree on the sign, and span 0.13 eV. RPBE, without dispersion, has the same sign as r²SCAN+rVV10.", "zero_point_term_to_add_eV": {"r²SCAN+rVV10": 0.11}}, {"quantity": "desorption energy of what leaves", "definition": "The energy of the products apart less that of the path's end. It includes the surface's relaxation afterwards, and no barrier to it was searched for.", "eV": {"r²SCAN+rVV10": 0.18, "CCSD(T) on a cluster": 0.09, "HSE06-D3(BJ)": 0.07, "rev-vdW-DF2": 0.14, "RPBE": -0.55, "ωB97M-V": 0.12}, "agreement": "The slab's 4 methods with dispersion agree on the sign, and span 0.11 eV, or 61% of r²SCAN+rVV10's value. RPBE, without dispersion, has the opposite sign to r²SCAN+rVV10.", "zero_point_term_to_add_eV": {"r²SCAN+rVV10": -0.07}}], "rate_constants": {"about": "log₁₀ of rates in s⁻¹ over one saddle at one site, by harmonic transition-state theory. Each takes its method's energies, and r²SCAN+rVV10's quantum vibrations of the atoms that the zero-point terms cover, with those under 50 cm⁻¹ raised to that. The spread is that of the methods with dispersion. It isn't the whole error, since tunnelling, other paths, anharmonic motion and the other atoms' entropy are left out. None is given where a barrier is too low for the theory, or from a molecule that the method binds by under 3kT. They haven't been checked against measurements, and aren't rates of growth or etching.", "tables": [{"of": "From the gas over the saddle. It's for a free site and an ideal gas at 1 Torr, and holds while adsorbed molecules mostly desorb again. None is given where they would mostly fill the site. The products lie above this saddle, so the whole step can be far slower.", "rates": [{"celsius": 100, "log10_per_second": {"r²SCAN+rVV10": 0.1, "CCSD(T) on a cluster": -2.6, "HSE06-D3(BJ)": -1.6, "rev-vdW-DF2": -0.1, "RPBE": -5.1, "ωB97M-V": -2.0}, "spread_in_decades": 2.7}, {"celsius": 200, "log10_per_second": {"r²SCAN+rVV10": 0.5, "CCSD(T) on a cluster": -1.7, "HSE06-D3(BJ)": -0.9, "rev-vdW-DF2": 0.3, "RPBE": -3.7, "ωB97M-V": -1.2}, "spread_in_decades": 2.2}, {"celsius": 300, "log10_per_second": {"r²SCAN+rVV10": 0.7, "CCSD(T) on a cluster": -1.1, "HSE06-D3(BJ)": -0.4, "rev-vdW-DF2": 0.6, "RPBE": -2.7, "ωB97M-V": -0.7}, "spread_in_decades": 1.8}, {"celsius": 400, "log10_per_second": {"r²SCAN+rVV10": 0.9, "CCSD(T) on a cluster": -0.6, "HSE06-D3(BJ)": -0.1, "rev-vdW-DF2": 0.8, "RPBE": -2.0, "ωB97M-V": -0.3}, "spread_in_decades": 1.5}]}, {"of": "From the adsorbed complex over the saddle. The molecule can desorb instead, so this doesn't rank gases by how readily they react. The products lie above this saddle, so the whole step can be far slower.", "rates": [{"celsius": 100, "log10_per_second": {"r²SCAN+rVV10": 1.3, "CCSD(T) on a cluster": -0.3, "HSE06-D3(BJ)": 0.0, "rev-vdW-DF2": 1.9, "RPBE": 2.4, "ωB97M-V": 0.3}, "spread_in_decades": 2.2}, {"celsius": 200, "log10_per_second": {"r²SCAN+rVV10": 3.7, "CCSD(T) on a cluster": 2.5, "HSE06-D3(BJ)": 2.7, "rev-vdW-DF2": 4.2, "RPBE": 4.6, "ωB97M-V": 2.9}, "spread_in_decades": 1.7}, {"celsius": 300, "log10_per_second": {"r²SCAN+rVV10": 5.3, "CCSD(T) on a cluster": 4.3, "HSE06-D3(BJ)": 4.4, "rev-vdW-DF2": 5.7, "RPBE": 6.0, "ωB97M-V": 4.6}, "spread_in_decades": 1.4}, {"celsius": 400, "log10_per_second": {"r²SCAN+rVV10": 6.4, "CCSD(T) on a cluster": 5.5, "HSE06-D3(BJ)": 5.6, "rev-vdW-DF2": 6.7, "RPBE": 7.0, "ωB97M-V": 5.8}, "spread_in_decades": 1.2}]}]}, "states": {"about": "All of these are r²SCAN+rVV10's, unless a key names another method. An atom's number is its place in the cell, and a bonded neighbour is any atom within about 1.3 times the sum of the covalent radii, which at a saddle can be a mere contact. Energies count from the surface before the step, with any arriving gas far away. An imaginary wavenumber is from DFT's curvature along a direction that the optimiser's model gave, so its size is a lower limit. Stiff vibrations are the harmonic ones above 1300 cm⁻¹, of the atoms around the reacting bonds alone. A slab's gap and edges are those of the whole thin slab at its k-points, surface states and underside included, so they aren't the material's own. Where a molecule has no bound empty level, its LUMO is a state of its box. The dipole is the whole cell's, and is positive where its positive end is on top.", "in_order": [{"state": "the surface before the step", "is": "a minimum", "lengths_Å": {"Sb112–O123": 1.94}, "bonded_neighbours_Å": {"Sb112": "O123 1.94, O98 1.95, O115 1.98", "O123": "C122 1.43, Sb112 1.94"}, "bader_charges_e": {"Sb112": 1.97, "O123": -1.19}, "gap_eV": {"r²SCAN+rVV10": 5.04, "HSE06-D3(BJ)": 6.09}, "band_edges_from_the_vacuum_eV": {"r²SCAN+rVV10": {"highest_filled": -6.73, "lowest_empty": -1.69}, "HSE06-D3(BJ)": {"highest_filled": -7.54, "lowest_empty": -1.44}}, "dipole_e_Å": 0.18}, {"state": "the arriving gas", "is": "a molecule of H₂O", "lengths_Å": {"O129–H130": 0.96}, "stiff_vibrations_per_cm": [1642, 3811, 3913], "bonded_neighbours_Å": {"O129": "H130 0.96, H131 0.96", "H130": "O129 0.96"}, "bader_charges_e": {"O129": -1.13, "H130": 0.57}, "homo_lumo_gap_eV": {"r²SCAN+rVV10": 7.22, "HSE06-D3(BJ)": 7.97}}, {"state": "the adsorbed complex", "is": "a minimum off the path, the lowest that was found with the gas whole, which may lie at another site", "energy_eV": -0.8, "lengths_Å": {"O129–H130": 0.99, "H130–O105": 1.69, "O129–H103": 1.75}, "bonded_neighbours_Å": {"H103": "O100 0.98", "O105": "H109 1.00, Si82 1.62", "O129": "H131 0.96, H130 0.99", "H130": "O129 0.99"}, "bader_charges_e": {"H103": 0.65, "O105": -1.51, "O129": -1.22, "H130": 0.65, "sum over the atoms from the gas": 0.02}, "gap_eV": {"r²SCAN+rVV10": 5.06, "HSE06-D3(BJ)": 6.1}, "dipole_e_Å": 0.43}, {"state": "the path's start", "is": "a minimum", "energy_eV": -0.42, "lengths_Å": {"H130–O123": 1.88, "Sb112–O129": 2.83, "O129–H130": 0.98, "Sb112–O123": 1.97}}, {"state": "the saddle", "is": "a saddle", "energy_eV": 0.12, "lengths_Å": {"H130–O123": 1.09, "Sb112–O129": 2.25, "O129–H130": 1.37, "Sb112–O123": 2.14}, "angles_deg": {"O129–H130–O123": 140, "Sb112–O123–H130": 83, "H130–O129–Sb112": 74, "O123–Sb112–O129": 64}, "imaginary_wavenumber_per_cm": 357, "bonded_neighbours_Å": {"Sb112": "O115 1.97, O98 2.01, O123 2.14, O129 2.25", "O123": "H130 1.09, C122 1.45, Sb112 2.14", "O129": "H131 0.96, Sb112 2.25", "H130": "O123 1.09"}, "bader_charges_e": {"Sb112": 1.99, "O123": -1.2, "O129": -1.22, "H130": 0.64}, "gap_eV": {"r²SCAN+rVV10": 5.05, "HSE06-D3(BJ)": 5.91}, "dipole_e_Å": 0.34}, {"state": "the path's end", "is": "a minimum", "energy_eV": 0.07, "lengths_Å": {"H130–O123": 0.99, "Sb112–O129": 2.12, "O129–H130": 1.75, "Sb112–O123": 2.21}, "bonded_neighbours_Å": {"Sb112": "O115 1.97, O98 2.05, O129 2.12, O123 2.21", "O123": "H130 0.99, C122 1.46, Sb112 2.21", "O129": "H131 0.96, Sb112 2.12", "H130": "O123 0.99"}, "bader_charges_e": {"Sb112": 1.99, "O123": -1.18, "O129": -1.24, "H130": 0.64}, "gap_eV": {"r²SCAN+rVV10": 4.68, "HSE06-D3(BJ)": 5.53}, "dipole_e_Å": 0.38}, {"state": "the surface after the step", "is": "a minimum", "lengths_Å": {"Sb112–O129": 1.96}, "stiff_vibrations_per_cm": [3820], "bonded_neighbours_Å": {"Sb112": "O98 1.95, O129 1.96, O115 1.96", "O129": "H131 0.96, Sb112 1.96"}, "bader_charges_e": {"Sb112": 1.96, "O129": -1.2}, "gap_eV": {"r²SCAN+rVV10": 5.3, "HSE06-D3(BJ)": 6.12}, "band_edges_from_the_vacuum_eV": {"r²SCAN+rVV10": {"highest_filled": -6.92, "lowest_empty": -1.62}, "HSE06-D3(BJ)": {"highest_filled": -7.53, "lowest_empty": -1.4}}, "dipole_e_Å": 0.31}, {"state": "the leaving gas", "is": "a molecule of C₂H₆O", "lengths_Å": {"H130–O123": 0.96}, "bonded_neighbours_Å": {"O123": "H130 0.96, C122 1.43", "H130": "O123 0.96"}, "bader_charges_e": {"O123": -1.11, "H130": 0.56}, "homo_lumo_gap_eV": {"r²SCAN+rVV10": 6.35, "HSE06-D3(BJ)": 6.97}}]}, "structures": {"about": "Positions in Å of the reacting groups and the atoms that hold them, with the vacuum along +z. The slab is periodic in its plane, so two bonded atoms may be printed a cell apart. The minima and saddles are r²SCAN+rVV10's.", "the path's start": "O98 1.30 11.34 13.80; Sb112 2.08 11.21 15.59; O115 2.43 13.15 15.54; C121 -2.09 11.46 16.12; C122 -0.76 12.14 15.87; O123 0.30 11.35 16.43; H124 -2.26 11.33 17.19; H125 -2.11 10.48 15.64; H126 -2.90 12.06 15.71; H127 -0.60 12.27 14.79; H128 -0.74 13.14 16.33; O129 2.07 11.74 18.38; H130 1.15 11.65 18.08; H131 2.21 11.03 19.01", "the saddle": "O98 1.27 11.36 13.80; Sb112 2.19 11.13 15.58; O115 2.46 13.08 15.47; C121 -2.21 11.56 16.13; C122 -0.84 12.12 15.81; O123 0.18 11.21 16.29; H124 -2.36 11.46 17.20; H125 -2.35 10.59 15.66; H126 -2.97 12.25 15.74; H127 -0.69 12.21 14.73; H128 -0.68 13.09 16.27; O129 1.92 11.57 17.77; H130 0.66 11.43 17.24; H131 2.19 10.87 18.36", "the path's end": "O98 1.23 11.35 13.81; Sb112 2.23 11.10 15.58; O115 2.46 13.05 15.46; C121 -2.28 11.57 16.08; C122 -0.92 12.10 15.74; O123 0.11 11.19 16.23; H124 -2.43 11.49 17.16; H125 -2.44 10.58 15.63; H126 -3.04 12.25 15.68; H127 -0.75 12.15 14.66; H128 -0.73 13.08 16.17; O129 2.05 11.42 17.67; H130 0.38 11.36 17.16; H131 2.47 10.73 18.18"}, "run_times": ["search for the lowest product with the learned potential PET-MAD and D3(BJ), 2 runs (131 to 137 atoms): 996 to 1,193 s each on 16 vCPUs (AMD EPYC).", "first guesses at the step's saddles with the learned potential PET-MAD and D3(BJ), 2 runs (131 to 137 atoms): 536 to 549 s each on 16 vCPUs (AMD EPYC).", "relaxations with a learned potential, and not DFT, 3 runs (122 to 131 atoms): 48 to 53 s each on one shared H100.", "checks of the proposed structures with the learned potential PET-MAD and D3(BJ), 3 runs (131 to 137 atoms): 57 to 304 s each on 8 vCPUs (AMD EPYC, Intel Xeon).", "r²SCAN+rVV10 relaxation in our DFT code, with the learned potential PET-MAD choosing the steps, 15 runs (112 to 131 atoms): 32 to 118 s each on 16 vCPUs (AMD EPYC, Intel Xeon).", "r²SCAN+rVV10 single point in our DFT code, with a search for lower electronic states, 18 runs (112 to 131 atoms): 43 to 208 s each on 16 vCPUs (AMD EPYC, Intel Xeon, Intel Xeon 6975P-C).", "r²SCAN+rVV10 relaxation of a molecule in our DFT code, with the learned potential PET-MAD choosing the steps (25 atoms): 63 s on 16 vCPUs (Intel Xeon).", "r²SCAN+rVV10 single point of a molecule in our DFT code, with a search for lower electronic states (25 atoms): 55 s on 16 vCPUs (Intel Xeon Platinum 8488C).", "search for the step's paths with the learned potential PET-MAD and D3(BJ) (131 atoms): 4,881 s on 16 vCPUs (AMD EPYC).", "searches for saddles and their ends with a learned potential, and not DFT, 3 runs (131 atoms): 22 to 158 s each on one shared H100.", "turning groups about their bonds, with no energies: 4 s on 4 vCPUs (AMD EPYC).", "r²SCAN+rVV10 relaxation of a molecule in our DFT code, with the learned potential PET-MAD choosing the steps, 3 runs (3 to 9 atoms): 12 to 21 s each on 8 vCPUs (AMD EPYC).", "r²SCAN+rVV10 single point of a molecule in our DFT code, with a search for lower electronic states, 3 runs (3 to 9 atoms): 15 to 22 s each on 8 vCPUs (AMD EPYC).", "r²SCAN+rVV10 search for saddles and their ends in our DFT code, with the learned potential PET-MAD choosing the steps (131 atoms): 998 s on 16 vCPUs (AMD EPYC).", "rev-vdW-DF2 single point in our DFT code, with a search for lower electronic states, 2 runs (122 to 128 atoms): 43 to 63 s each on 16 vCPUs (AMD EPYC, Intel Xeon).", "RPBE single point in our DFT code, with a search for lower electronic states, 2 runs (122 to 128 atoms): 28 to 44 s each on 16 vCPUs (AMD EPYC, AMD EPYC 9755).", "HSE06-D3(BJ) single point in our DFT code, with a search for lower electronic states, 2 runs (122 to 128 atoms): 22 to 26 s each on one H100.", "ωB97M-V single point in our DFT code, with a search for lower electronic states (122 atoms): 35 s on one H100.", "rev-vdW-DF2 single point of a molecule in our DFT code, with a search for lower electronic states, 2 runs (3 to 9 atoms): 11 to 15 s each on 8 vCPUs (AMD EPYC).", "RPBE single point of a molecule in our DFT code, with a search for lower electronic states, 2 runs (3 to 9 atoms): 6 to 9 s each on 8 vCPUs (AMD EPYC).", "HSE06-D3(BJ) single point of a molecule in our DFT code, with a search for lower electronic states, 2 runs (3 to 9 atoms): 12 to 23 s each on 8 vCPUs (AMD EPYC).", "ωB97M-V single point of a molecule in our DFT code, with a search for lower electronic states, 2 runs (3 to 9 atoms): 34 to 43 s each on 8 vCPUs (AMD EPYC).", "ωB97M-V single point in our DFT code, with a search for lower electronic states (128 atoms): 1,250 s on 16 vCPUs (Intel Xeon).", "rev-vdW-DF2 single points on 4 structures in our DFT code, with a search for lower electronic states (131 atoms): 249 s on 16 vCPUs (Intel Xeon).", "RPBE single points on 4 structures in our DFT code, with a search for lower electronic states (131 atoms): 174 s on 16 vCPUs (AMD EPYC 9755).", "HSE06-D3(BJ) single points on 4 structures in our DFT code, with a search for lower electronic states (131 atoms): 87 s on one H100.", "ωB97M-V single points on 4 structures in our DFT code, with a search for lower electronic states (131 atoms): 1,733 s on 16 vCPUs (AMD EPYC).", "r²SCAN+rVV10 force constants by finite differences in our DFT code, 5 runs (122 to 131 atoms): 391 to 1,444 s each on 16 vCPUs (AMD EPYC, Intel Xeon, Intel Xeon 6975P-C).", "r²SCAN+rVV10 force constants by finite differences in our DFT code, 2 runs (3 to 9 atoms): 35 to 183 s each on 8 vCPUs (AMD EPYC).", "single points of a molecule or a capped cluster in HSE06-D3(BJ), ωB97M-V, r²SCAN+rVV10, in a triple-zeta basis, in our DFT code, 7 runs (3 to 16 atoms): 4 to 21 s each on 8 vCPUs (AMD EPYC, AMD EPYC 9755, Intel Xeon).", "CCSD(T) of a molecule or a capped cluster in a triple-zeta basis, with MP2 in a quadruple-zeta one, in our DFT code, 4 runs (13 to 16 atoms): 40 to 95 s each on 16 vCPUs (AMD EPYC, Intel Xeon, Intel Xeon 6975P-C).", "CCSD(T) of a molecule or a capped cluster in a triple-zeta basis, with MP2 in a quadruple-zeta one, in our DFT code, 3 runs (3 to 9 atoms): 4 to 39 s each on 8 vCPUs (AMD EPYC, Intel Xeon)."]}